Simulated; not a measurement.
{"fragment": "CH3C(C)CH3", "formula": "C4H6", "face": "γ-TiAl(110)", "about": "Part of a network of reactions for the thermal atomic layer deposition of TiAl on itself. The slab was cut from the crystal at rev-vdW-DF2's lattice (a = 2.808, c = 4.064 Å), and is 8.4 Å thick, with its lowest 57% of atoms held and Al outermost. Its indices are those of the usual four-atom cell, whose a is √2 times that one. In rev-vdW-DF2 it had the lowest surface energy, by only 1 to 3%, of 8 endings of 5 low-index faces that aren't polar, each in its smallest cell, at chemical potentials midway between those of the film's equilibria with its two neighbouring solids. In rev-vdW-DF2's tests of this slab with Cl, CO and an adatom, a finer k-mesh than the energies' moved an energy of adsorption by up to 0.02 eV (1.3%), a wider cell (where the site was the same) by 0.02 eV (1.4%), and more held layers by 0.09 eV (6.0%), where the percentages are of those energies' mean size. The film is taken to be this form of the crystal, though it may grow in another, or be amorphous. The clean slab has no moment in rev-vdW-DF2, but r²SCAN+rVV10 has a magnetic state that is 5 meV an atom lower, which isn't used.", "method": "Plane-wave PAW DFT. rev-vdW-DF2 made the structures and vibrations, from starts that learned potentials proposed, and r²SCAN+rVV10, optB88-vdW and RPBE are single points on those structures. optB88-vdW is close kin to rev-vdW-DF2, so their agreement shows little, and RPBE has no dispersion, so it binds large fragments too weakly. A star marks what is adsorbed. Each fragment is alone in its cell on a clean face, where a film that grows is crowded and rough. Energies are electronic, with no zero-point energy unless they say so. The slab is Al48Ti36, with its lowest 48 atoms held, in a cell of 1.37 nm² by 25 Å, with a dipole correction. Its k-mesh is 2×2 shifted for structures and 3×3 for energies, which are extrapolated from a Gaussian smearing of 0.2 eV. Each energy had a search for lower electronic states. rev-vdW-DF2's also tested for a magnet, and the other methods have spin only where it found one. Free molecules and solids were relaxed in rev-vdW-DF2 too, in cells and meshes of their own, and each method has one cutoff for them and the slab. Atoms count as bonded within 1.22 times the sum of their covalent radii plus 0.1 Å, and hollows of different stacking aren't told apart. Wavenumbers are with the slab held still, so by the reduced mass the stretch of a bond to one of its atoms is too low, by up to about half where that atom is much the lighter.", "search": "The learned potential PET-MAD relaxed 112 starts, which were made by docking it at random sites. It then tried 64 changes to the lowest. Another learned potential relaxed 144 more starts. DFT relaxed 3 of the proposed structures.", "known_errors": ["Against 9 binding energies of H, O and small molecules on Ru, Rh and Ir, derived from measurements, the mean absolute error was 0.33 eV (29% of the mean size) in rev-vdW-DF2, 0.49 (43%) in r²SCAN+rVV10, 0.33 (29%) in optB88-vdW and 0.29 (25%) in RPBE. In rev-vdW-DF2, all of them were too strong. RPBE's error is mostly that of NH₃ and two alkanes, which it binds too weakly or not at all. In rev-vdW-DF2, 7 differences between them of over 0.2 eV (0.61 on average) were 25% off, and 100% had the right sign. So rev-vdW-DF2 missed our pass mark (0.2 eV and 25%, with differences under 50% off and 85% right in sign). Trends between faces are barely tested. No measured case had a halogen, a precursor or a large ligand, or was on Mo or a compound.", "A random 75 early fragments were searched again, about three times as hard and from another seed. In rev-vdW-DF2 that found a state over 0.1 eV lower (3% of a mean formation energy) in 6 of them, by at most 0.8 eV. The larger ones among them had had about 50 to 65 starts on PET-MAD, where later ones have 112."], "formation_energy_eV": {"reaction": "4 CH4(g) → CH3C(C)CH3* + 5 H2(g)", "rev-vdW-DF2": 3.1, "r²SCAN+rVV10": 3.55, "optB88-vdW": 3.06, "RPBE": 4.41, "range": "1.35 eV, 38% of their mean size (0.49 eV without RPBE)", "signs": "agree"}, "in_rev-vdW-DF2": {"bonded": "C to 2 Al and 2 Ti; C to 1 Al", "bonds_to_the_slab_Å": {"C1–Al(s)": [2.08, 2.12], "C1–Ti(s)": [2.14, 2.14], "C2–Al(s)": [2.17]}, "own_bonds_Å": {"C1–C2": 1.46, "C2–C3": 1.52, "C2–C7": 1.52}, "bader_charge_e": -2.02, "bader_charges_e": {"C1": -1.62, "C2": -0.34, "C3": 0.01, "C7": 0.01}, "work_function_eV": {"clean": 4.29, "with_it": 4.13}, "d_band_centre_of_the_bonded_atoms_when_clean_eV": 1.13, "largest_move_of_a_slab_atom_Å": 0.26, "wavenumbers_cm-1": "83 108 117 179 196 197 236 357 405 438 535 775 911 947 975 1019 1127 1215 1332 1351 1401 1414 1420 1432 2861 2864 2938 2940 2986 2988", "poses_and_their_eV_above_it_on_the_structures_mesh": [["C to 2 Al and 2 Ti; C to 1 Al", 0.0], ["C to 2 Al and 2 Ti", 0.26]], "structure_Å": "C1 0.00 0.00 0.37; C2 -0.51 0.00 1.74; C3 -0.38 -1.24 2.60; H4 -1.09 -1.23 3.44; H5 0.64 -1.30 3.03; H6 -0.53 -2.17 2.02; C7 -0.38 1.25 2.59; H8 -0.53 2.18 2.01; H9 -1.09 1.24 3.44; H10 0.64 1.31 3.02; Ti(s) 0.04 -1.37 -1.28; Ti(s) 0.04 1.37 -1.28; Al(s) 2.10 0.00 0.05; Al(s) -2.08 0.00 0.25"}, "run_times": ["a search for a fragment's poses with the learned potential PET-MAD (94 atoms): 654 s on 16 vCPUs (Intel Xeon).", "relaxations with a learned potential, and not DFT (94 atoms): 28 s on one shared H100.", "rev-vdW-DF2 relaxation of a slab, 4 runs (84 to 94 atoms): 24 to 184 s each on 16 vCPUs (AMD EPYC, Intel Xeon).", "rev-vdW-DF2 single point on a slab, with a search for lower electronic states, 3 runs (84 to 94 atoms): 22 to 434 s each on 16 vCPUs (AMD EPYC).", "r²SCAN+rVV10 single point on a slab, with a search for lower electronic states, 2 runs (84 to 94 atoms): 85 to 232 s each on 16 vCPUs (AMD EPYC, Intel Xeon).", "optB88-vdW single point on a slab, with a search for lower electronic states, 2 runs (84 to 94 atoms): 35 to 46 s each on 16 vCPUs (AMD EPYC).", "RPBE single point on a slab, with a search for lower electronic states, 2 runs (84 to 94 atoms): 26 to 36 s each on 16 vCPUs (AMD EPYC).", "rev-vdW-DF2 force constants of an adsorbate by finite differences in the DFT code, 2 runs (94 atoms): 438 to 1,421 s each on 16 vCPUs (AMD EPYC, Intel Xeon)."]}